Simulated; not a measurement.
{"formula": "FePS", "space_group": "P2_1/c", "property": "Seebeck coefficient against doping and temperature", "of": {"carriers": "electrons"}, "method": {"name": "Boltzmann equation at a constant relaxation time, on r²SCAN's bands with spin–orbit coupling", "program": "The DFT code and BoltzTraP2 26.3.1", "known_error": "In our tests on 18 doped crystals with gaps under 1 eV in r²SCAN, it missed 76 measured coefficients by 24 μV/K in the median, and nine in ten by under 100."}, "notes": ["BoltzTraP2 interpolated the bands from 412 k-points that symmetry leaves distinct, and misses further points near the edges by about 1 meV.", "Each mass is that of one parabolic band with as many electrons and the same conductivity or Seebeck coefficient. Those are of the electrons alone, and count the undoped crystal's own among them.", "The values without an axis are for grains of all orientations side by side. In so low a symmetry the axes are the conductivity's principal ones, which are found anew at each doping and temperature.", "While one sign of carrier conducts, the coefficient depends on how the relaxation time changes with energy, and not on its length. The second set of values has scattering in proportion to the density of states, which in doped crystals missed measurements by more, nearly always falling short, and sometimes had the wrong sign.", "Doping only moves the Fermi level in the static crystal's bands, which is crude at 10²¹ per cm³. Phonon drag and polarons are left out, and whether the crystal can be so doped or so heated isn't calculated."], "caution": "Some of these results are doubtful; see the notes after them.", "structure": {"cell": {"a": 5.5, "b": 5.489, "c": 5.544, "beta": 111.11}, "sites": [["Fe", "4e", 0.2235, 0.0008, 0.2075], ["P", "4e", 0.3524, 0.6264, 0.1266], ["S", "4e", 0.1596, 0.1255, 0.8162]], "relaxed_in": "r²SCAN", "starting_structure": "a calculated one from the Materials Project"}, "values": {"net_doping_per_cm3": [1e+18, 1e+19, 1e+20, 1e+21], "seebeck_coefficient_microvolt_per_K": {"300 K": [-593, -395, -205, -67], "600 K": [-343, -482, -296, -130], "900 K": [-81, -197, -341, -181]}, "seebeck_coefficient_with_scattering_by_density_of_states_microvolt_per_K": {"300 K": [-540, -343, -158, -30], "600 K": [-514, -427, -235, -68], "900 K": [-311, -340, -282, -109]}, "seebeck_coefficient_by_axis_microvolt_per_K": {"best conducting": {"300 K": [-585, -387, -196, -58], "600 K": [-485, -471, -280, -119], "900 K": [-216, -305, -337, -182]}, "second": {"300 K": [-607, -409, -219, -76], "600 K": [-43, -504, -318, -142], "900 K": [178, 42, -363, -181]}, "third": {"300 K": [-601, -404, -214, -76], "600 K": [-393, -480, -309, -139], "900 K": [-207, -286, -322, -181]}}, "conductivity_over_relaxation_time_1e18_per_ohm_m_s": {"300 K": [0.014, 0.14, 1.4, 11], "600 K": [0.023, 0.12, 1.2, 11], "900 K": [0.27, 0.3, 1.1, 9.5]}, "conductivity_over_relaxation_time_by_axis_1e18_per_ohm_m_s": {"best conducting": {"300 K": [0.024, 0.24, 2.3, 17], "600 K": [0.032, 0.2, 1.9, 15], "900 K": [0.33, 0.39, 1.6, 14]}, "second": {"300 K": [0.0097, 0.097, 0.98, 9.8], "600 K": [0.018, 0.099, 0.98, 9.5], "900 K": [0.28, 0.27, 0.98, 8.8]}, "third": {"300 K": [0.0076, 0.076, 0.76, 7.3], "600 K": [0.018, 0.075, 0.73, 6.9], "900 K": [0.21, 0.25, 0.7, 6.3]}}, "undoped_seebeck_coefficient_microvolt_per_K": {"600 K": -40, "900 K": -66}, "undoped_seebeck_coefficient_with_scattering_by_density_of_states_microvolt_per_K": {"600 K": -427, "900 K": -306}, "undoped_seebeck_coefficient_by_axis_microvolt_per_K": {"best conducting": {"600 K": -258, "900 K": -203}, "second": {"600 K": 318, "900 K": 193}, "third": {"600 K": -177, "900 K": -197}}, "undoped_conductivity_over_relaxation_time_1e18_per_ohm_m_s": {"600 K": 0.019, "900 K": 0.27}, "undoped_conductivity_over_relaxation_time_by_axis_1e18_per_ohm_m_s": {"best conducting": {"600 K": 0.023, "900 K": 0.33}, "second": {"600 K": 0.019, "900 K": 0.28}, "third": {"600 K": 0.014, "900 K": 0.21}}, "undoped_carriers_of_each_sign_per_cm3": {"600 K": 8.6e+17, "900 K": 1.5e+19}, "fermi_level_above_the_conduction_band_bottom_eV": {"300 K": [-0.11, -0.05, 0.01, 0.15], "600 K": [-0.27, -0.17, -0.04, 0.12], "900 K": [-0.27, -0.25, -0.12, 0.09]}, "conductivity_mass_in_electron_masses": {"300 K": [2.0, 2.0, 2.1, 2.5], "600 K": [2.3, 2.3, 2.3, 2.7], "900 K": [2.7, 2.7, 2.7, 3.0]}, "seebeck_mass_in_electron_masses": {"300 K": [2.2, 2.2, 2.2, 2.3], "600 K": [2.3, 2.3, 2.3, 2.5], "900 K": [2.5, 2.5, 2.5, 2.7]}, "highest_power_factor_over_relaxation_time_1e10_W_per_m_K2_s": {"300 K": 6.3, "600 K": 18, "900 K": 31}, "doping_at_that_power_factor_per_cm3": {"300 K": 3e+20, "600 K": 1e+21, "900 K": 1e+21}, "seebeck_coefficient_at_that_power_factor_microvolt_per_K": {"300 K": -139, "600 K": -130, "900 K": -181}, "gap_of_these_bands_eV": 0.66}, "ground_state": {"method": "r²SCAN", "program": "dft", "energy_above_hull_meV_per_atom": 37, "magnetic_order": "none"}, "notes_on_the_results": {"notes": ["The undoped crystal's own electrons and holes change the coefficient by 10 μV/K or more up to 10¹⁸ per cm³ at 600 K and up to 10²⁰ at 900 K, and the second set's often at heavier doping and lower temperature too. Those values hang on the gap, and on giving electrons and holes the same relaxation time. r²SCAN usually makes a gap too narrow.", "The bands have a gap of 0.66 eV, against a gap of 0.67 eV without spin–orbit coupling.", "Within 0.3 eV of their bottom, the conduction bands have minima at Γ (one valley).", "The undoped values hang on the gap, and the coefficient above all on the assumption that electrons and holes have the same relaxation time. At 300 K the gap is too wide for the sums to give them.", "The highest power factor is sought among the dopings of 10¹⁷ to 10²¹ per cm³ that give the coefficient the carriers' own sign, and leave the Fermi level within 0.5 eV of the gap. At 600 and 900 K it is still rising at one of those limits.", "The remaining notes are on the crystal's structure and ground state.", "The crystal lies 37 meV per atom above another structure of this formula, one from our own calculations in space group P2_1/c too but with its atoms arranged differently.", "At its size, the gap in r²SCAN is typically 20 to 40% too narrow, by our tests, and can be under half the real one."]}, "run_times": {"this_property": ["r²SCAN+SOC single point with band energies, 3 runs (12 atoms, 128 k-points): from 18 s (bands at 75 k-points) to 51 s (bands at 296 k-points) on 16 vCPUs (AMD EPYC), summing to 88 s.", "BoltzTraP2, band interpolation and Boltzmann transport (12 atoms, 16 bands, 412 irreducible k-points): 14 s on 4 vCPUs (AMD EPYC).", "BoltzTraP2, band interpolation and search for valleys (12 atoms, 16 bands, 412 irreducible k-points): 6 s on 4 vCPUs (AMD EPYC).", "Together these used 25 vCPU-minutes."]}}